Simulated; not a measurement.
{"material": "amorphous SiO₂/largely crystalline HfO₂ with an oxide layer of 50% Gd and 50% Ho", "family": "dipole layers between amorphous silica and largely crystalline hafnia", "design": {"dopant": "Ho", "codopant": "Gd", "share": 50}, "added_cations_1e14_per_cm2": {"Gd": 3.63, "Ho": 3.63}, "method": "Learned potentials made this structure. NEP89 quenched the two films, and PET-MAD relaxed them, and then, with every mass set to 25 u, melted the middle of the stack at 5000 K, held it at 3200 K for 4.5 ps, cooled it to 1400 K in 9 ps and then to 100 K, and relaxed it. r²SCAN in VASP at 420 eV (PAW, Γ point, dipole correction) then relaxed it for up to 12 steps, towards 0.12 eV/Å. Atoms tagged 0 stayed where the potentials put them, and those tagged 2 moved as one body. A threshold shift is the vacuum step of a blank, which is the same stack with a layer of HfO₂, less this stack's. The learned potential is poor for open 4f shells, so it melted Y in place of Gd, and only the DFT relaxation tells the two apart. There Gd is trivalent, with its 4f electrons held in the core, so their levels are left out of the gap. The learned potential is poor for open 4f shells, so it melted Y in place of Ho, and only the DFT relaxation tells the two apart. There Ho is trivalent, with its 4f electrons held in the core, so their levels are left out of the gap. Our DFT code has no PAW file of Eu, Gd or Yb with 4f in the core, so VASP calculated these cells. The undoped ones are our DFT code's.", "check_against_measurements": "This method missed its check: for six elements, differences between mean shifts were 0.32 V off, where 0.25 was allowed and predicting no change gives 0.44. That supports a large change's direction, and not its size. The other quantities are unchecked. Measured with Gd alone, in other stacks: about −0.35 V from a cap of unknown dose, though +0.11 V without the gate's silicon overlayer (Caraveo-Frescas et al., Applied Physics Letters, 2012). No measured shift was compared for Ho.", "limits": "There is no silicon channel, gate metal or fixed charge, and the layer was put at the interface by hand. The potentials have no explicit long-range electrostatics. PET-MAD's energies favour large dipoles more than r²SCAN's do, so it probably exaggerates differences between layers. The slab's free faces can set its gap. The melt's height is fixed by an assumed volume for each oxide, which the added thickness mostly repeats.", "note": "This is one small glass. Its step scatters from glass to glass by 0.6 to 1.2 V, depending on the layer, so only the mean of many is a prediction. A state's shares are of its weight inside VASP's PAW spheres, and another division would give other shares.", "caution": "Some of these results are doubtful; see the notes after them.", "zero_of_the_shifts": "The blank only adds HfO₂ to HfO₂, which should shift nothing, yet its vacuum step lies 0.26 ± 0.05 V from that of the stack with no layer, for an unknown cause. So the zero of these shifts is unsure by about that much, and those from the blank were mostly more negative than the measured ones.", "threshold_shift_of_all_cells_V": {"mean": -0.358, "standard_error": 0.07, "cells": 127, "mean_from_the_stack_with_no_layer": -0.099}, "r2SCAN": {"vacuum_step_hafnia_less_silica_eV": -1.892, "slab_gap_eV": 3.507, "highest_filled_state_shares": {"O": 0.94, "Si": 0.0, "Hf": 0.0, "Ho": 0.04, "Gd": 0.01}, "lowest_empty_state_shares": {"O": 0.14, "Si": 0.0, "Hf": 0.84, "Ho": 0.01, "Gd": 0.01}, "threshold_shift_V": 0.252, "largest_force_left_eV_per_angstrom": 0.248, "dopants": {"Gd": {"effective_coordination_number": 4.82, "oxygen_bond_angstrom": 2.251, "share_of_its_oxygens_on_Si": 0.44, "share_of_its_oxygens_on_Hf": 0.44}, "Ho": {"effective_coordination_number": 4.49, "oxygen_bond_angstrom": 2.208, "share_of_its_oxygens_on_Si": 0.59, "share_of_its_oxygens_on_Hf": 0.35}}, "Si_O_Si_bridges": 40, "oxygens_on_one_Si": 16, "O_O_bonds": 0}, "HSE06_on_that_structure": {"slab_gap_eV": 4.691}, "structure_from_the_learned_potentials": {"cell_angstrom": [10.5, 10.5, 29.0], "elements": "O O Si O Si O Si O O O O Si O Si O O Si O O O O O O Si O O O O Si O O O Si Si Si O O Si O O Si O Si O O Si Si O O Si O Si Si O Si Si O O O O O O O O O O O Si O O Si Si O O Hf Hf O O O Hf Hf O O O O Hf Hf O Hf O Hf Hf O O O O O O O Hf Hf O O O O O O O O O Hf Hf O O O Hf Hf O O Hf O Hf O O O O Hf O Hf Hf O Hf Hf O O O O O Hf O Hf O O O Ho O Gd O Ho Gd Ho O O O O O O O O Gd Ho O O Gd", "tags": "00001100111011010101000000110000100001011011001110101111010001100100101011122122111212212221211121221111211112211212122221222111222112221212122111111111111111111111", "positions_angstrom": [[2.664, 7.051, 7.338], [5.564, 3.476, 7.809], [6.219, 0.589, 6.839], [2.446, 10.055, 8.749], [3.17, 2.571, 14.228], [6.292, 0.842, 10.362], [6.163, 3.412, 6.309], [1.375, 8.033, 5.305], [8.398, 9.953, 12.373], [7.301, 6.607, 10.122], [10.149, 6.463, 14.004], [8.824, 4.387, 7.127], [7.814, 7.949, 13.981], [8.383, 6.433, 14.034], [7.292, 1.156, 7.951], [9.712, 3.549, 14.761], [5.41, 6.345, 5.815], [3.835, 7.472, 9.501], [6.736, 7.254, 5.506], [9.553, 9.272, 9.963], [0.376, 8.959, 7.557], [8.032, 5.595, 7.807], [9.531, 3.603, 8.367], [0.558, 3.048, 8.389], [3.46, 4.846, 8.388], [6.916, 9.828, 6.105], [3.116, 1.183, 15.014], [7.167, 3.276, 9.997], [0.179, 8.973, 5.958], [4.008, 6.889, 5.121], [3.392, 2.081, 8.41], [5.607, 4.732, 5.492], [0.09, 2.749, 13.646], [7.649, 8.38, 6.297], [3.836, 6.4, 8.265], [9.908, 4.815, 5.986], [5.872, 1.86, 5.842], [9.752, 9.639, 11.526], [5.21, 6.528, 7.414], [1.384, 8.118, 9.901], [10.221, 1.891, 10.879], [7.77, 8.082, 7.907], [2.842, 8.792, 9.821], [9.806, 6.916, 9.01], [9.162, 8.438, 5.659], [3.307, 0.58, 7.787], [8.177, 6.816, 8.827], [10.02, 2.921, 12.136], [0.252, 0.463, 11.502], [0.934, 4.253, 5.881], [1.699, 3.179, 13.606], [4.21, 3.451, 8.673], [7.375, 1.747, 9.542], [4.541, 1.59, 18.032], [0.035, 8.352, 9.035], [7.312, 9.422, 13.501], [0.987, 2.714, 5.259], [4.408, 3.626, 10.291], [1.383, 4.032, 7.41], [1.86, 5.415, 5.248], [4.829, 0.07, 7.535], [0.862, 2.722, 9.968], [8.933, 1.462, 10.043], [2.594, 0.757, 6.332], [7.766, 3.491, 6.327], [7.809, 5.478, 12.925], [0.278, 0.039, 5.452], [2.464, 6.873, 5.718], [3.44, 9.379, 11.215], [0.528, 1.597, 7.641], [0.826, 7.334, 13.162], [1.073, 1.298, 6.111], [4.695, 5.801, 12.328], [1.955, 5.196, 18.644], [8.719, 5.254, 19.777], [2.474, 8.67, 23.458], [1.004, 8.673, 22.064], [10.119, 3.478, 20.221], [8.975, 8.681, 21.857], [2.476, 1.668, 23.457], [8.667, 8.778, 19.775], [10.134, 0.038, 20.162], [10.423, 1.23, 14.128], [1.328, 10.421, 23.879], [1.176, 6.495, 16.439], [2.475, 5.166, 23.455], [10.392, 3.419, 22.342], [2.438, 3.26, 20.005], [7.729, 5.171, 23.442], [3.773, 6.918, 23.828], [5.138, 6.92, 22.352], [3.421, 1.433, 19.679], [3.772, 10.419, 23.833], [9.831, 5.236, 18.01], [2.406, 10.117, 19.596], [1.985, 9.571, 16.89], [8.975, 1.67, 21.86], [7.684, 10.454, 19.364], [1.007, 5.168, 22.059], [5.136, 10.42, 22.355], [3.684, 4.997, 19.796], [7.765, 6.982, 19.573], [4.882, 10.471, 20.291], [4.643, 6.851, 20.23], [3.721, 8.674, 21.872], [3.684, 6.557, 15.457], [10.314, 6.709, 20.23], [4.975, 3.477, 20.167], [1.187, 3.854, 16.571], [6.25, 8.671, 22.059], [5.139, 3.419, 22.352], [0.911, 3.354, 18.62], [7.685, 3.495, 19.378], [6.253, 1.668, 22.065], [2.647, 7.62, 18.552], [10.394, 6.92, 22.341], [3.968, 8.768, 19.699], [9.026, 6.923, 23.81], [6.582, 10.418, 23.877], [7.728, 8.671, 23.444], [8.978, 5.172, 21.857], [10.167, 5.194, 15.936], [1.328, 3.42, 23.879], [9.024, 10.423, 23.82], [3.724, 1.667, 21.871], [1.846, 1.639, 18.232], [0.665, 10.496, 18.22], [8.329, 5.886, 15.575], [7.73, 1.669, 23.448], [10.39, 10.423, 22.345], [3.773, 3.416, 23.828], [3.396, 8.23, 16.586], [8.68, 1.656, 19.763], [6.253, 5.171, 22.058], [6.583, 3.424, 23.873], [1.331, 6.917, 23.873], [4.404, 4.845, 17.841], [9.023, 3.422, 23.813], [0.789, 6.921, 18.447], [3.724, 5.166, 21.872], [2.92, 5.018, 16.488], [1.006, 1.671, 22.063], [6.584, 6.922, 23.872], [7.256, 10.457, 14.773], [6.587, 4.957, 11.208], [1.769, 8.306, 14.083], [1.372, 10.295, 14.95], [6.843, 1.911, 16.638], [3.156, 4.478, 11.875], [4.854, 0.505, 11.746], [5.26, 0.346, 16.317], [9.786, 1.854, 18.123], [1.931, 6.356, 12.496], [3.709, 3.763, 15.17], [5.813, 9.342, 12.845], [10.222, 10.477, 16.41], [10.455, 8.378, 12.276], [4.777, 9.064, 17.773], [4.01, 2.444, 12.835], [3.964, 7.673, 13.317], [8.77, 1.368, 15.767], [10.11, 8.594, 18.381], [4.201, 9.213, 15.085], [5.918, 3.233, 18.069]]}, "structure_after_r2SCAN": {"cell_angstrom": [10.5, 10.5, 29.0], "elements": "O O Si O Si O Si O O O O Si O Si O O Si O O O O O O Si O O O O Si O O O Si Si Si O O Si O O Si O Si O O Si Si O O Si O Si Si O Si Si O O O O O O O O O O O Si O O Si Si O O Hf Hf O O O Hf Hf O O O O Hf Hf O Hf O Hf Hf O O O O O O O Hf Hf O O O O O O O O O Hf Hf O O O Hf Hf O O Hf O Hf O O O O Hf O Hf Hf O Hf Hf O O O O O Hf O Hf O O O Ho O Gd O Ho Gd Ho O O O O O O O O Gd Ho O O Gd", "tags": "00001100111011010101000000110000100001011011001110101111010001100100101011122122111212212221211121221111211112211212122221222111222112221212122111111111111111111111", "positions_angstrom": [[2.664, 7.051, 7.338], [5.564, 3.476, 7.809], [6.219, 0.589, 6.839], [2.446, 10.055, 8.749], [3.249, 2.364, 14.09], [6.387, 0.778, 10.37], [6.163, 3.412, 6.309], [1.375, 8.033, 5.305], [8.541, 9.864, 12.353], [7.352, 6.589, 10.142], [10.271, 6.256, 13.82], [8.824, 4.387, 7.127], [7.966, 7.747, 13.827], [8.518, 6.229, 13.907], [7.292, 1.156, 7.951], [9.792, 3.334, 14.69], [5.41, 6.345, 5.815], [3.867, 7.484, 9.484], [6.736, 7.254, 5.506], [9.584, 9.172, 9.972], [0.376, 8.959, 7.557], [8.032, 5.595, 7.807], [9.531, 3.603, 8.367], [0.558, 3.048, 8.389], [3.46, 4.846, 8.388], [6.916, 9.828, 6.105], [3.194, 0.903, 14.716], [7.237, 3.224, 9.97], [0.179, 8.973, 5.958], [4.008, 6.889, 5.121], [3.392, 2.081, 8.41], [5.607, 4.732, 5.492], [0.174, 2.564, 13.565], [7.649, 8.38, 6.297], [3.836, 6.4, 8.265], [9.908, 4.815, 5.986], [5.872, 1.86, 5.842], [9.886, 9.565, 11.503], [5.21, 6.528, 7.414], [1.415, 8.076, 9.866], [10.291, 1.816, 10.81], [7.77, 8.082, 7.907], [2.854, 8.781, 9.799], [9.831, 6.868, 8.959], [9.162, 8.438, 5.659], [3.307, 0.58, 7.787], [8.19, 6.814, 8.821], [10.062, 2.801, 12.09], [0.374, 0.392, 11.402], [0.934, 4.253, 5.881], [1.776, 3.017, 13.522], [4.21, 3.451, 8.673], [7.435, 1.697, 9.53], [4.714, 1.316, 17.798], [0.064, 8.298, 9.004], [7.444, 9.222, 13.396], [0.987, 2.714, 5.259], [4.473, 3.601, 10.262], [1.383, 4.032, 7.41], [1.86, 5.415, 5.248], [4.829, 0.07, 7.535], [0.913, 2.703, 9.945], [9.002, 1.389, 9.982], [2.594, 0.757, 6.332], [7.766, 3.491, 6.327], [7.903, 5.256, 12.836], [0.278, 0.039, 5.452], [2.464, 6.873, 5.718], [3.455, 9.312, 11.218], [0.528, 1.597, 7.641], [0.966, 7.122, 13.01], [1.073, 1.298, 6.111], [4.796, 5.633, 12.247], [2.124, 4.919, 18.45], [8.908, 4.953, 19.547], [2.656, 8.366, 23.192], [1.186, 8.369, 21.799], [10.314, 3.171, 19.974], [9.157, 8.377, 21.592], [2.658, 1.364, 23.192], [8.879, 8.472, 19.524], [10.322, -0.249, 19.919], [10.51, 1.037, 14.011], [1.511, 10.117, 23.613], [1.328, 6.241, 16.247], [2.657, 4.862, 23.19], [10.574, 3.115, 22.077], [2.636, 2.961, 19.736], [7.911, 4.868, 23.176], [3.955, 6.615, 23.562], [5.32, 6.616, 22.086], [3.598, 1.128, 19.43], [3.954, 10.115, 23.567], [10.0, 4.959, 17.806], [2.601, 9.811, 19.342], [2.171, 9.336, 16.643], [9.157, 1.366, 21.594], [7.907, 10.146, 19.104], [1.189, 4.865, 21.794], [5.318, 10.116, 22.089], [3.858, 4.701, 19.561], [7.975, 6.685, 19.318], [5.06, 10.17, 20.039], [4.82, 6.555, 19.991], [3.903, 8.37, 21.606], [3.862, 6.297, 15.287], [10.493, 6.42, 20.0], [5.152, 3.192, 19.936], [1.353, 3.62, 16.375], [6.433, 8.368, 21.793], [5.321, 3.115, 22.086], [1.1, 3.053, 18.374], [7.885, 3.203, 19.171], [6.435, 1.364, 21.8], [2.836, 7.34, 18.301], [10.576, 6.617, 22.075], [4.155, 8.467, 19.454], [9.208, 6.62, 23.544], [6.764, 10.114, 23.611], [7.91, 8.368, 23.178], [9.161, 4.868, 21.591], [10.305, 4.97, 15.776], [1.51, 3.116, 23.613], [9.206, 10.119, 23.555], [3.907, 1.363, 21.606], [2.018, 1.336, 18.012], [0.858, 10.195, 17.976], [8.49, 5.714, 15.458], [7.912, 1.365, 23.182], [10.572, 10.119, 22.079], [3.955, 3.112, 23.562], [3.568, 7.982, 16.353], [8.87, 1.361, 19.507], [6.435, 4.868, 21.792], [6.766, 3.12, 23.607], [1.513, 6.614, 23.608], [4.577, 4.624, 17.64], [9.205, 3.118, 23.548], [0.986, 6.633, 18.234], [3.907, 4.862, 21.606], [3.084, 4.796, 16.317], [1.189, 1.368, 21.797], [6.766, 6.618, 23.606], [7.373, 10.195, 14.708], [6.65, 4.884, 11.144], [1.995, 7.941, 13.991], [1.469, 9.997, 14.669], [7.066, 1.602, 16.514], [3.231, 4.344, 11.816], [4.936, 0.412, 11.75], [5.527, 0.01, 16.202], [9.972, 1.575, 17.873], [1.957, 6.137, 12.214], [3.856, 3.471, 15.088], [5.972, 9.141, 12.692], [10.356, 10.124, 16.216], [10.657, 8.373, 12.318], [4.972, 8.767, 17.562], [4.084, 2.359, 12.693], [4.164, 7.56, 13.089], [8.954, 1.085, 15.662], [10.339, 8.297, 18.171], [4.422, 9.0, 14.926], [6.097, 2.991, 17.829]]}, "notes_on_the_results": {"known_limit": "Where our DFT code holds a lanthanide's 4f shell in the core, it uses pslibrary's PAW files with an added f projector. That projector was set by agreement with VASP, so a repeat in VASP isn't wholly independent. "}, "run_times": ["melt and quench of 2 cells with the learned potential PET-MAD, 64 runs (164 atoms): 2,110 to 5,670 s each on 4 vCPUs (AMD EPYC, Intel Xeon).", "r²SCAN relaxation in VASP, 128 runs (164 atoms): 1,532 to 10,243 s each on 16 vCPUs (AMD EPYC, Intel Xeon).", "HSE06 single point in VASP, 4 runs (164 atoms): 1,679 to 2,540 s each on 16 vCPUs (AMD EPYC, Intel Xeon)."]}